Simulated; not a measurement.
{"formula": "Cs2HfCl4F2", "space_group": "C2/m", "property": "spin–orbit splittings at the band edges", "method": {"name": "r²SCAN with spin–orbit coupling", "program": "dft", "known_error": "In our tests on 11 semiconductors with no atom heavier than tellurium, r²SCAN's split-off energies were typically 5% under the measured ones (in Carrier and Wei, arXiv:cond-mat/0403409), while its gaps are usually too narrow, and its spin splittings have had only one test against measurement (Sakano et al., arXiv:1205.3005)."}, "notes": ["The bands, and so the gap, were made self-consistent with spin–orbit coupling, with no atom moved.", "The crystal has an inversion, which with time reversal keeps every level twofold, so no band's spins are split.", "Coordinates of k are in the reciprocal axes of the conventional cell.", "The remaining notes are on the crystal's structure and ground state.", "The gap of a halide in r²SCAN+rVV10 is typically 25 to 35% too narrow, by our tests."], "values": {"r²SCAN_gap_without_the_coupling_eV": 4.85, "r²SCAN_gap_with_the_coupling_eV": 4.83, "valence_top_at": "near k = (0.17, 0, 0.17)", "conduction_bottom_at": "Γ", "valence_spin_splitting_meV": 0, "valence_spin_splitting_coefficient_α_eV_Å": 0, "conduction_spin_splitting_meV": 0, "conduction_spin_splitting_coefficient_α_eV_Å": 0}, "structure": {"cell": {"a": 11.804, "b": 7.21, "c": 5.818, "beta": 100.95}, "sites": [["Cs", "4i", 0.3303, 0, 0.6696], ["Hf", "2a", 0, 0, 0], ["Cl", "8j", 0.0941, 0.2442, 0.8042], ["F", "4i", 0.134, 0, 0.2605]], "relaxed_in": "r²SCAN+rVV10", "starting_structure": "a calculated one from the Alexandria database"}, "ground_state": {"method": "r²SCAN+rVV10", "program": "dft", "energy_above_hull_meV_per_atom": 29, "magnetic_order": "none"}, "notes_on_the_results": {"notes": ["Without the coupling, neither edge is a threefold level that lies clear of the other bands, so no split-off energy is given."]}, "run_times": {"this_property": ["r²SCAN single point, 2 runs (9 atoms): 10 s (48 k-points) and 20 s (180 k-points) on 4 vCPUs (Intel Xeon).", "r²SCAN single point with band energies, 2 runs (9 atoms, 48 k-points): 12 s (bands at 17 k-points) and 20 s (bands at 83 k-points) on 4 vCPUs (Intel Xeon).", "r²SCAN+SOC single point with band energies (9 atoms, 48 k-points, with a search for the band edges over many further k-points): 17 s on 16 vCPUs (Intel Xeon).", "Together these used 8.7 vCPU-minutes."]}}